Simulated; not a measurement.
{"formula": "Sr5Pd2Sn", "space_group": "I4/mcm", "property": "Mössbauer parameters", "of": {"nucleus": "119Sn"}, "method": {"name": "r²SCAN", "program": "dft", "known_error": "These runs use the DFT code's usual PAW data, as the ground state did."}, "notes": ["The parameters are for atoms at rest. Velocities are for the γ ray of 23.87 keV. The splitting has the sign of eQVzz, for the excited level's tabulated quadrupole moment Q of −132 mb (Stone, IAEA, INDC(NDS)-0833, 2021).", "The hyperfine field rests on the calculated magnetic order, leaves out its orbital and dipolar parts, and isn't given as a value. At Sb in Pd₂MnSb it was 15% too large (Phys. Rev. C 13, OSTI 7362589).", "The isomer shift is against CaSnO₃ or SnO₂, from the density at the nucleus by a straight line that is fitted to the measured shifts of 27 sites. How well it ranks similar crystals hasn't been tested.", "Spin–orbit coupling is left out, which can move the gradients at and beside Sn. In our tests it moved some heavy elements' by next to nothing, and Bi's in Bi₂Se₃ by over half.", "The gradients are those of the magnetic state, whose order, uneven filling of the orbitals or slight distortion can give a site a gradient or an asymmetry that the structure's symmetry forbids."], "caution": "The crystal's structure or ground state is in some doubt; see the notes after the results.", "values": {"sites": {"Sn": {"isomer_shift_mm_per_s": 1.92, "quadrupole_splitting_mm_per_s": -0.1, "Vzz_1e21_V_per_m2": 1.23, "asymmetry": 0, "Vzz_axis": "along c (towards a neighbouring Sr)", "contact_hyperfine_field_T": null}}}, "structure": {"cell": {"a": 8.348, "c": 15.323}, "sites": [["Sr", "4c", 0, 0, 0], ["Sr", "16l", 0.1707, 0.6707, 0.1372], ["Pd", "8h", 0.3813, 0.8813, 0], ["Sn", "4a", 0, 0, 0.25]], "relaxed_in": "r²SCAN", "starting_structure": "a calculated one from the Alexandria database"}, "ground_state": {"method": "r²SCAN", "program": "dft", "energy_above_hull_meV_per_atom": 14, "magnetic_order": "ferromagnetic", "kind_of_order_is_decided_in_this_method": false}, "notes_on_the_results": {"notes": ["At Sn the calculation gives a contact hyperfine field of +4.0 T, counted as positive along the crystal's net spin moment.", "The remaining notes are on the crystal's structure and ground state.", "The magnetic order is undecided, since no order with opposed spins was tried. DFT often gives a metal weak moments that the real one lacks, so this one's may not be real."]}, "run_times": {"this_property": ["r²SCAN single point with electric field gradients (16 atoms, 432 k-points, spin-polarised): 62 s on 16 vCPUs (Intel Xeon).", "r²SCAN single point with electric field gradients on a coarser k-mesh as a check (16 atoms, 200 k-points, spin-polarised): 2.6 min on 4 vCPUs (Intel Xeon).", "Together these used 27 vCPU-minutes."]}}